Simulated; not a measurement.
{"conductor": "TiN (rock salt)", "boundary": "Σ33 (714)[11-2] symmetric tilt boundary", "disorientation_deg": 33.6, "series": ["The resistance of grain boundaries in TiN (rock salt): symmetric tilt about [11-2]", "The resistance of the Σ33 (714)[11-2] symmetric tilt boundary in cubic conductors"], "method": "Landauer transmission at zero bias between two semi-infinite perfect crystals, from plane-wave PAW DFT in our DFT code, in r²SCAN, PBEsol and LAK (the meta-GGA of Lebeda, Aschebrock and Kümmel), all on one structure. The junction's potential comes from a slab of 372 atoms, with about 15 Å or more of each crystal, k-points that span 57 Å or more, Fermi–Dirac occupations at 300 K and no search for lower electronic states. Each crystal's potential comes from a bulk run of its own. The plane waves fade out smoothly around 510 eV in r²SCAN, 480 eV in PBEsol and 570 eV in LAK. The conductance per area, G, is averaged over the electrons' energies at 300 K, with the atoms at rest, and is summed over 212 inequivalent k-points in r²SCAN, which the program refined. With G₁ and G₂ the perfect crystals' ballistic conductances, the specific resistance is 1/G − (1/G₁ + 1/G₂)/2, a formula that takes the arriving electrons' directions to be randomised. 1 fΩ m² is 10⁻¹⁵ Ω m². In r²SCAN, PBEsol and LAK we left out the program's second self-consistent run, at 300 K and on refined k-points.", "structure_found_by": "The clean boundary is flat, ordered and at 0 K. 867 trials on interatomic potentials, ranked by the learned potential PET-MAD, proposed its forms, at the crystal's own composition. r²SCAN relaxed the best in a periodic bicrystal, whose boundaries are about 13 Å apart, and this is the lowest that ended soundly, or the simplest that ties with it. It was then set between two perfect crystals at r²SCAN's lattice, which were held at the offset of that bicrystal's grains, and r²SCAN relaxed the 19 Å between them again, in a slab with about 7 Å or more of each.", "tests": "On 15 ordered grain boundaries in 11 conductors, 25 Å of each crystal in the slab changed the resistance by at most 0.5%. Relaxing a region about 10 Å thicker around each of those boundaries changed its resistance by at most 2%. As a second code, SIESTA with TBtrans repeated 200 of our smaller ordered boundaries in PBEsol, on the same structures and by the same formula. Of those, 95 had a guest, and 183 were drawn at random. It gave no result on 2 more. Our DFT code's whole resistance differed from SIESTA's by a median 1.3%, and by at most 20%.", "lab_check": "We found no usable measurement of the resistance of a boundary or fault in such a compound. On elemental metals' clean boundaries this method missed its lab check, as in earlier studies, since real polycrystals resisted up to several times as much.", "doubts": ["Some of these results are doubtful; see the notes after them."], "results": {"r²SCAN": {"specific_resistance_fOhm_m2": 1.17, "conductance_per_fOhm_m2": 0.5064, "perfect_crystal's_ballistic_conductance_per_fOhm_m2": 1.24, "percent_of_channels_reflected": 59.3, "program's_estimate_of_the_k_sum's_error_in_the_conductance_percent": 0.5}, "PBEsol": {"specific_resistance_fOhm_m2": 1.12, "conductance_per_fOhm_m2": 0.518, "perfect_crystal's_ballistic_conductance_per_fOhm_m2": 1.24, "percent_of_channels_reflected": 58.3, "program's_estimate_of_the_k_sum's_error_in_the_conductance_percent": 0.6}, "LAK": {"specific_resistance_fOhm_m2": 1.19, "conductance_per_fOhm_m2": 0.5032, "perfect_crystal's_ballistic_conductance_per_fOhm_m2": 1.25, "percent_of_channels_reflected": 59.6, "program's_estimate_of_the_k_sum's_error_in_the_conductance_percent": 0.5}}, "range_across_methods_as_percent_of_their_mean": 5.2, "resistivity_that_one_such_boundary_across_a_line_every_10_nm_would_add_uOhm_cm": {"r²SCAN": 11.7, "PBEsol": 11.2, "LAK": 11.9}, "copper_calculated_likewise": {"boundary": "Σ5 (210)[001] symmetric tilt boundary", "specific_resistance_fOhm_m2": {"r²SCAN": 0.142, "PBEsol": 0.14, "LAK": 0.146}, "this_boundary's_over_that": {"r²SCAN": 8.2, "PBEsol": 8.0, "LAK": 8.2}}, "the_boundary": {"about": "In r²SCAN, for the clean boundary in the periodic bicrystal. A bond joins unlike atoms within 2.64 Å. An atom is disturbed if its neighbours lie, as a root mean square, over a tenth of the shortest bond from their places in either grain.", "lattice_constants_A": [4.232, 4.232, 4.232], "energy_J_m2": 2.408, "excess_volume_A3_per_A2": 0.59, "repeat's_area_A2": 72.8, "the_boundary's_plane_is": "no mirror or glide plane", "disturbed_atoms_per_nm2": 59.1, "net_bonds_missing_per_nm2": 19.2, "shortest_distances_A": {"bicrystal": {"N–N": 2.54, "N–Ti": 1.91, "Ti–Ti": 2.71}, "bulk": {"N–N": 2.99, "N–Ti": 2.12, "Ti–Ti": 2.99}}}, "its_electrons": {"method": "r²SCAN", "percent_reflected_at_0.15_eV_below_the_Fermi_level_at_it_and_0.15_eV_above": [60, 59, 59], "least_and_most_Bader_charge_e": {"between_the_crystals": {"N": [-1.86, -1.54], "Ti": [1.43, 1.93]}, "in_the_lower_crystal": {"N": -1.83, "Ti": 1.83}}}, "structure": {"repeat_in_the_plane_A": [[5.1833, 0.0, 0.0], [0.0, 14.0366, 0.0]], "lower_crystal": {"fills_the_heights_below_A": 3.137, "vectors_A": [[5.1833, 0.0, 0.0], [0.0, 14.0366, 0.0], [0.8639, -5.1042, 0.2605]], "atoms_A": [["Ti", 1.942, 8.956, 3.267], ["N", 1.942, 10.871, 6.393]]}, "atoms_between_A": [["N", 1.944, 1.94, 3.26], ["Ti", 1.952, 8.952, 3.271], ["N", 2.81, 10.87, 3.528], ["Ti", 2.817, 3.853, 3.531], ["N", 3.672, 5.766, 3.788], ["Ti", 3.678, 12.786, 3.783], ["N", 4.533, 0.665, 4.048], ["Ti", 4.541, 7.674, 4.036], ["N", 0.214, 9.592, 4.305], ["Ti", 0.22, 2.577, 4.299], ["N", 1.078, 4.492, 4.568], ["Ti", 1.078, 11.511, 4.556], ["N", 1.941, 13.426, 4.823], ["Ti", 1.937, 6.409, 4.824], ["N", 2.804, 8.315, 5.096], ["Ti", 2.796, 1.307, 5.081], ["N", 3.674, 3.213, 5.36], ["Ti", 3.663, 10.229, 5.355], ["N", 4.535, 12.144, 5.611], ["Ti", 4.526, 5.133, 5.625], ["N", 0.222, 7.037, 5.886], ["Ti", 0.208, 0.026, 5.875], ["N", 1.085, 1.939, 6.132], ["Ti", 1.054, 8.959, 6.128], ["N", 1.941, 10.871, 6.384], ["Ti", 1.935, 3.861, 6.385], ["Ti", 2.799, 12.789, 6.63], ["N", 2.809, 5.765, 6.656], ["N", 3.675, 0.662, 6.913], ["Ti", 3.674, 7.67, 6.915], ["N", 4.532, 9.59, 7.149], ["Ti", 4.554, 2.569, 7.185], ["N", 0.211, 4.499, 7.42], ["Ti", 0.224, 11.503, 7.439], ["N", 1.071, 13.435, 7.674], ["Ti", 1.119, 6.395, 7.724], ["Ti", 1.971, 1.308, 7.949], ["N", 1.946, 8.313, 7.973], ["Ti", 2.831, 10.21, 8.176], ["N", 2.815, 3.214, 8.226], ["N", 3.667, 12.146, 8.464], ["Ti", 3.684, 5.124, 8.49], ["N", 4.524, 7.036, 8.753], ["Ti", 4.518, 0.021, 8.77], ["Ti", 0.155, 8.948, 8.976], ["N", 0.207, 1.94, 8.998], ["N", 1.06, 10.872, 9.211], ["Ti", 1.043, 3.864, 9.238], ["Ti", 1.941, 12.829, 9.469], ["N", 1.977, 5.765, 9.548], ["N", 2.838, 0.66, 9.834], ["Ti", 2.795, 7.703, 9.911], ["N", 3.682, 9.57, 10.085], ["Ti", 3.636, 2.57, 10.137], ["Ti", 4.477, 11.485, 10.347], ["N", 4.545, 4.469, 10.34], ["N", 0.208, 13.407, 10.559], ["Ti", 0.256, 6.403, 10.597], ["Ti", 1.106, 1.332, 10.705], ["N", 1.058, 8.336, 10.76], ["Ti", 1.935, 10.259, 10.869], ["N", 1.932, 3.229, 10.952], ["N", 2.838, 12.151, 11.283], ["Ti", 2.774, 5.174, 11.301], ["Ti", 3.813, 0.029, 11.664], ["N", 3.784, 6.969, 11.741], ["Ti", 4.705, 8.829, 11.927], ["N", 4.587, 1.878, 11.997], ["N", 0.237, 10.822, 12.134], ["Ti", 0.328, 3.726, 12.174], ["Ti", 1.155, 12.626, 12.173], ["N", 1.119, 5.637, 12.217], ["N", 1.585, 3.038, 13.465], ["Ti", 1.528, 10.018, 13.534], ["N", 0.67, 8.25, 13.567], ["Ti", 5.131, 6.293, 13.58], ["Ti", 0.76, 1.189, 13.6], ["N", 4.996, 13.358, 13.641], ["N", 4.233, 4.405, 13.881], ["Ti", 4.222, 11.476, 13.893], ["N", 3.262, 9.497, 14.231], ["Ti", 3.246, 2.57, 14.288], ["N", 2.41, 0.628, 14.586], ["Ti", 2.301, 7.615, 14.666], ["N", 1.494, 5.741, 14.867], ["Ti", 1.547, 12.787, 14.911], ["Ti", 0.718, 3.846, 15.059], ["N", 0.612, 10.816, 15.086], ["N", 5.001, 1.873, 15.294], ["Ti", 4.832, 8.879, 15.314], ["Ti", 4.077, 13.992, 15.501], ["N", 4.103, 6.971, 15.516], ["Ti", 3.248, 5.118, 15.717], ["N", 3.26, 12.092, 15.789], ["N", 2.43, 3.167, 16.082], ["Ti", 2.393, 10.217, 16.152], ["N", 1.508, 8.255, 16.365], ["Ti", 1.52, 1.261, 16.392], ["N", 0.645, 13.379, 16.627], ["Ti", 0.599, 6.343, 16.646], ["Ti", 4.951, 11.461, 16.842], ["N", 4.966, 4.444, 16.867], ["Ti", 4.145, 2.527, 17.121], ["N", 4.096, 9.541, 17.151], ["N", 3.259, 0.615, 17.392], ["Ti", 3.261, 7.602, 17.421], ["N", 2.377, 5.713, 17.643], ["Ti", 2.394, 12.741, 17.679], ["Ti", 1.549, 3.799, 17.909], ["N", 1.5, 10.83, 17.932], ["Ti", 0.648, 8.899, 18.165], ["N", 0.654, 1.898, 18.196], ["Ti", 4.979, 14.012, 18.429], ["N", 4.961, 6.994, 18.466], ["Ti", 4.109, 5.076, 18.693], ["N", 4.11, 12.097, 18.701], ["N", 3.254, 3.163, 18.955], ["Ti", 3.235, 10.178, 18.958], ["N", 2.372, 8.269, 19.223], ["Ti", 2.368, 1.259, 19.219], ["N", 1.52, 13.375, 19.482], ["Ti", 1.493, 6.365, 19.487], ["N", 0.659, 4.437, 19.732], ["Ti", 0.648, 11.461, 19.745], ["N", 4.973, 9.541, 20.0], ["Ti", 4.966, 2.528, 20.004], ["N", 4.11, 0.612, 20.262], ["Ti", 4.1, 7.628, 20.268], ["N", 3.241, 5.716, 20.523], ["Ti", 3.241, 12.745, 20.535], ["N", 2.382, 10.824, 20.785], ["Ti", 2.383, 3.809, 20.794], ["N", 1.517, 1.891, 21.047], ["Ti", 1.519, 8.904, 21.058], ["N", 0.652, 6.992, 21.311], ["Ti", 0.665, 14.005, 21.307], ["N", 4.972, 12.099, 21.563], ["Ti", 4.982, 5.075, 21.568], ["N", 4.109, 3.165, 21.829], ["Ti", 4.11, 10.186, 21.826]], "upper_crystal": {"fills_the_heights_above_A": 21.956, "vectors_A": [[-5.1833, 0.0, 0.0], [0.0, -14.0366, 0.0], [-0.8639, 5.1042, 0.2605]], "atoms_A": [["Ti", 3.241, 5.08, 15.835], ["N", 3.241, 3.166, 18.961]]}}, "notes_on_the_results": {"doubts": ["In the transmission's longer slab r²SCAN leaves a force of 0.17 eV/Å on a relaxed atom."]}, "run_times": ["r²SCAN relaxation between two leads, in our DFT code (248 atoms): 1,691 s on 32 vCPUs (Intel Xeon).", "r²SCAN transmission in our DFT code (372 atoms): 534 s on one H100.", "PBEsol transmission in our DFT code (372 atoms): 492 s on one H100.", "LAK transmission in our DFT code (372 atoms): 712 s on one H100."]}